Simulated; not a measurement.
{"formula": "Sr2PaScAs4", "space_group": "P2/m", "property": "band gap", "method": {"name": "HSE06, without phonons or spin–orbit coupling, but for the values that name the coupling", "program": "dft", "known_error": "In our three tests on gaps that end in an empty f level, HSE06 without spin–orbit coupling lay 0 to 1.1 eV above the measured optical gap."}, "notes": ["The change that spin–orbit coupling makes to the gap is from HSE06 made self-consistent with it.", "The remaining notes are on the crystal's structure and ground state.", "Few compounds of Pa have been made, so a missing competing phase is likelier than usual."], "structure": {"cell": {"a": 7.135, "b": 4.2, "c": 7.441, "beta": 108.83}, "sites": [["Sr", "1a", 0, 0, 0], ["Sr", "1e", 0.5, 0.5, 0], ["Pa", "1f", 0, 0.5, 0.5], ["Sc", "1g", 0.5, 0, 0.5], ["As", "2m", 0.2411, 0, 0.7156], ["As", "2n", 0.2625, 0.5, 0.2875]], "relaxed_in": "r²SCAN+rVV10", "starting_structure": "a calculated one from the Alexandria database"}, "values": {"band_gap_eV": 0.74, "gap_type": "direct", "valence_top_at": "Γ", "conduction_bottom_at": "Γ", "least_direct_gap_eV": 0.74, "band_gap_with_spin_orbit_eV": 0.65, "least_direct_gap_with_spin_orbit_eV": 0.65}, "ground_state": {"method": "r²SCAN+rVV10", "program": "dft", "energy_above_hull_meV_per_atom": 32, "band_gap_eV": 0.57, "band_gap_with_spin_orbit_eV": 0.52, "magnetic_order": "none"}, "notes_on_the_results": {"notes": ["The coupling changes the ground state's gap by at most a third, and on average narrows its direct gaps by under a third of the least one, so the bands are taken not to be inverted by it."]}, "run_times": {"this_property": ["HSE06 single point with band energies, 2 runs (8 atoms): 66 s (45 k-points, bands at 9 k-points) and 5.3 min (80 k-points, bands at 6 k-points) on 16 vCPUs.", "HSE06+SOC single point (8 atoms, 45 k-points): 3.1 min on 16 vCPUs (AMD EPYC).", "Together these used 2.5 vCPU-hours."]}}